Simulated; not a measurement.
{"formula": "Sr4Fe4O11", "space_group": "Cmmm", "property": "altermagnetism and spin splitting", "method": {"name": "r²SCAN+U (U = 2.5 eV on Fe)", "program": "dft", "known_error": "Its classing of a given order agreed with a second analysis for all 137 antiferromagnets in our tests, so it is as sure as the calculated order and structure."}, "notes": ["These values belong to the calculated collinear order, which may well not be the real one, and another order would have others.", "The remaining notes are on the crystal's structure and ground state.", "In our tests on oxides, the gap in r²SCAN with a U missed measured ones by 0.5 eV on average, and was about as often too wide as too narrow.", "r²SCAN+U can choose the wrong magnetic order, or give one to a crystal that really has none."], "structure": {"cell": {"a": 7.689, "b": 10.996, "c": 5.48}, "sites": [["Sr", "2a", 0, 0, 0], ["Sr", "2b", 0.5, 0, 0], ["Sr", "4j", 0, 0.2589, 0.5], ["Fe", "4e", 0.25, 0.25, 0], ["Fe", "4h", 0.2529, 0, 0.5], ["O", "2c", 0.5, 0, 0.5], ["O", "4i", 0, 0.271, 0], ["O", "16r", 0.2237, 0.1196, 0.2628]], "relaxed_in": "r²SCAN+U (U = 2.5 eV on Fe)", "starting_structure": "a measured one from the Crystallography Open Database"}, "values": {"is_altermagnet": false, "largest_spin_moment_within_a_sphere_μB": 3.84, "best_other_order_less_best_altermagnet_meV_per_magnetic_atom": -19}, "measured": ["Measured: ordered moment 3.55 μB (for Fe, the largest, as the other Fe site stays paramagnetic)."], "ground_state": {"method": "r²SCAN+U", "program": "dft", "energy_above_hull_meV_per_atom": 0, "magnetic_order": "antiferromagnetic"}, "notes_on_the_results": {"notes": ["In the calculated order, spins are opposed in all of the Fe2–Fe2 pairs at 3.80 Å and in all of the Fe1–Fe1 pairs at 3.84 Å. An element's sites are numbered as they come in the structure. The real crystal's pattern can be another.", "It isn't an altermagnet, since a translation takes one spin's atoms to the other's, which makes the two spins' bands the same at every k-point. Of the orders that were searched, the best altermagnet lies 19 meV per Fe higher. That compares the best order of each sort on the structure and k-points of the search's rougher runs, and so leaves out what each gains by relaxing."]}}